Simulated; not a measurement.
{"formula": "Sr2YTaO6", "space_group": "I4/m", "property": "phonon spectrum", "method": {"name": "harmonic phonons by finite displacements in r²SCAN", "program": "Our DFT code for the forces and phonopy 4.13 for the interpolation, with our own scripts for the force constants and sums", "known_error": "In our tests of r²SCAN, 11 of 136 crystals with a measured structure had an imaginary mode, and in 7 crystals whose lowest mode was at 20i to 73i cm⁻¹, VASP's lay within 9 cm⁻¹ of it."}, "notes": ["The force constants are from frozen waves at 4 distinct wavevectors, on a superlattice that is at least 11 Å across.", "The LO–TO splitting is from Born charges and ε∞ found by perturbation theory in our DFT code with r²SCAN.", "The zone's boundary is listed only where a wave doubles the cell.", "The dispersion's lines are in the reciprocal axes of the conventional cell, and run from Γ up to the wave that doubles the primitive cell. A point with * is interpolated, which is least sure for the lowest branches, and can make a real mode imaginary. At ζ = 0 the longitudinal modes have their shift for that direction.", "A negative frequency is an imaginary one.", "Wavevectors q are in the reciprocal axes of the conventional cell.", "The values leave out spin–orbit coupling.", "The remaining notes are on the crystal's structure and ground state.", "A real form can lie above another if it is made at high pressure or temperature. DFT can also misrank two forms, as r²SCAN puts rutile above anatase, and hcp Co above bcc.", "In a wide-gap oxide of Ti, V, Nb, Ta, Mo or W, the gap in r²SCAN is typically 0 to 15% below the measured edge of absorption, by our tests."], "caution": "Some of these results are doubtful; see the notes after them.", "structure": {"cell": {"a": 5.795, "c": 8.411}, "sites": [["Sr", "4d", 0, 0.5, 0.25], ["Y", "2a", 0, 0, 0], ["Ta", "2b", 0, 0, 0.5], ["O", "4e", 0, 0, 0.2633], ["O", "8h", 0.2029, 0.3278, 0]], "relaxed_in": "r²SCAN", "starting_structure": "a calculated one from the Materials Project"}, "values": {"has_imaginary_modes": true, "most_imaginary_frequency_cm-1": -93, "most_imaginary_at": "Γ", "highest_frequency_cm-1": 824, "optical_frequencies_at_gamma_cm-1": [-93, -93, 91, 91, 130, 130, 137, 147, 192, 192, 218, 218, 235, 253, 267, 271, 288, 288, 393, 393, 427, 530, 530, 565, 588, 596, 824], "frequencies_at_zone_boundary_cm-1": {"q = (1/2, 1/2, 0)": [-73, 77, 83, 94, 96, 96, 112, 117, 128, 144, 175, 193, 208, 218, 236, 236, 245, 272, 338, 341, 370, 373, 428, 428, 523, 532, 557, 596, 723, 812], "q = (1/2, 0, 1/2)": [49, 61, 71, 79, 88, 96, 119, 128, 138, 142, 168, 196, 210, 226, 228, 237, 262, 276, 296, 334, 361, 383, 413, 436, 544, 561, 574, 592, 745, 806], "q = (0, 0, 1)": [52, 52, 75, 75, 98, 99, 99, 123, 158, 158, 170, 204, 204, 221, 244, 246, 265, 265, 325, 325, 340, 340, 437, 449, 523, 523, 552, 594, 744, 804]}, "dispersion_cm-1": {"(ζ, 0, 0)": {"ζ = 0": [-93, -93, 0, 0, 0, 91, 130, 130, 131, 137, 147, 192, 208, 218, 235, 250, 253, 267, 271, 288, 393, 393, 393, 427, 530, 565, 588, 596, 708, 824], "ζ = 1/2*": [15, 60, 84, 92, 93, 103, 118, 125, 131, 131, 150, 192, 206, 242, 246, 261, 264, 265, 299, 300, 368, 381, 422, 431, 545, 568, 568, 581, 738, 818], "ζ = 1": [52, 52, 75, 75, 98, 99, 99, 123, 158, 158, 170, 204, 204, 221, 244, 246, 265, 265, 325, 325, 340, 340, 437, 449, 523, 523, 552, 594, 744, 804]}, "(ζ, ζ, 0)": {"ζ = 0": [-93, -93, 0, 0, 0, 91, 130, 130, 131, 137, 147, 192, 208, 218, 235, 250, 253, 267, 271, 288, 393, 393, 393, 427, 530, 565, 588, 596, 708, 824], "ζ = 1/4*": [-88, 62, 67, 78, 97, 104, 116, 119, 132, 141, 143, 187, 196, 225, 239, 250, 256, 258, 292, 313, 379, 411, 412, 413, 532, 562, 566, 600, 724, 821], "ζ = 1/2": [-73, 77, 83, 94, 96, 96, 112, 117, 128, 144, 175, 193, 208, 218, 236, 236, 245, 272, 338, 341, 370, 373, 428, 428, 523, 532, 557, 596, 723, 812]}, "(0, 0, ζ)": {"ζ = 0": [-93, -93, 0, 0, 0, 91, 91, 130, 130, 137, 158, 192, 192, 218, 218, 253, 266, 267, 288, 288, 393, 393, 408, 427, 530, 530, 588, 596, 741, 824], "ζ = 1/2*": [-30, -30, 64, 64, 100, 100, 119, 119, 120, 120, 173, 200, 200, 219, 246, 247, 247, 255, 294, 294, 377, 377, 421, 439, 526, 526, 581, 591, 747, 808], "ζ = 1": [52, 52, 75, 75, 98, 99, 99, 123, 158, 158, 170, 204, 204, 221, 244, 246, 265, 265, 325, 325, 340, 340, 437, 449, 523, 523, 552, 594, 744, 804]}}, "density_of_states": {"bin_width_cm-1": 50, "percent_of_modes": [2, 15, 15, 6, 12, 9, 6, 6, 7, 0, 5, 8, 0, 0, 3, 0, 3], "percent_imaginary": 1.8}, "mean_frequency_cm-1": null, "zero_point_energy_meV_per_atom": null, "vibrational_entropy_J_per_K_mol_atoms": null, "isochoric_heat_capacity_J_per_K_mol_atoms": null}, "ground_state": {"method": "r²SCAN", "program": "our DFT code", "energy_above_hull_meV_per_atom": 16, "magnetic_order": "none"}, "notes_on_the_results": {"notes": ["There are imaginary modes at 2 of the 4 wavevectors that were calculated. The lowest calculated mode is 93i cm⁻¹ at Γ. It has 86% of its kinetic energy on O and 14% on Sr. O moves furthest. So the crystal would distort at 0 K, unless zero-point motion prevents it. Heat can make such a structure stable, which harmonic phonons can't show.", "The optical frequencies at Γ are without the shift of the longitudinal modes, which takes none above the highest.", "The sums over the modes don't count as values, since they need every mode to be real. With every imaginary mode, which is 1.8% of all, taken as a real one of the same size, the sums over the zone give a mean frequency of 293 cm⁻¹, a zero-point energy of 54.4 meV per atom, and at 298 K an entropy of 25.6 and a heat capacity of 20.5 J/(K·mol of atoms). The lowest gap in the spectrum runs from 449 to 523 cm⁻¹.", "The remaining notes are on the crystal's structure and ground state.", "The crystal lies 16 meV per atom above another structure of this formula, a measured one (COD 2100266) in space group P2_1/c."]}, "run_times": {"this_property": ["Our DFT code, r²SCAN single point, 47 runs: from 8 s (10 atoms, 4×4×4 k-mesh) to 24 s (20 atoms, 32 k-points) on 4 vCPUs (AMD EPYC), summing to 15 min.", "Our DFT code, r²SCAN DFPT permittivity and Born charges with their ground state (10 atoms, 4×4×4 k-mesh, further k-points of its own for the field's response): 21 s on 4 vCPUs (Intel Xeon Platinum 8375C).", "phonopy, phonon spectrum and thermal properties from given force constants (10 atoms): 5 s on 4 vCPUs (AMD EPYC).", "phonopy, phonon density of states from given force constants (10 atoms): 4 s on 4 vCPUs (AMD EPYC).", "phonopy, phonon dispersion from given force constants (10 atoms): 2 s on 4 vCPUs (AMD EPYC).", "Together these used 62 vCPU-minutes."]}}